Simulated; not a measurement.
{"step": "Mo(NH3)I4* → MoI4* + NH3*", "face": "β-Mo₂N(001)", "about": "Part of a network of reactions for the thermal atomic layer deposition of Mo2N on itself. The slab was cut from the crystal at rev-vdW-DF2's lattice (a = 4.244, c = 7.987 Å), and is 10.3 Å thick, with its lowest 67% of atoms held and Mo and N outermost. In rev-vdW-DF2 it had the lowest surface energy of 12 endings with the film's own formula, of 8 low-index faces that aren't polar, each in its smallest cell. In rev-vdW-DF2's tests of this slab with Cl, CO and an adatom, a finer k-mesh than the energies' moved an energy of adsorption by up to 0.03 eV (1.3%), a wider cell (where the site was the same) by 0.01 eV (0.4%), and more held layers by 0.01 eV (0.6%), where the percentages are of those energies' mean size. In rev-vdW-DF2 3.5% of the bulk crystal's phonon modes are imaginary, down to 125i cm⁻¹, so it may distort, though this slab didn't. By that functional's static energies this ending would take up more N wherever the film is stable, so a lone fragment here binds to a face that would probably be partly covered. Vibrations are taken on a rigid slab, so by the reduced mass the stretch of a bond to one of its N, other than H's, can be a quarter or more too low. The film is taken to be this form of the crystal, though it may grow in another, or be amorphous.", "method": "Plane-wave PAW DFT in our DFT code. rev-vdW-DF2 made the structures and vibrations, from starts that learned potentials proposed, and r²SCAN+rVV10, optB88-vdW and RPBE are single points on those structures. optB88-vdW is close kin to rev-vdW-DF2, so their agreement shows little, and RPBE has no dispersion, so it binds large fragments too weakly. A star marks what is adsorbed. Each fragment is alone in its cell on a clean face, where a film that grows is crowded and rough. Energies are electronic, with no zero-point energy unless they say so. The slab is Mo72N36, with its lowest 72 atoms held, in a cell of 1.08 nm² by 30 Å, with a dipole correction. Its k-mesh is 2×2 shifted for structures and 3×3 shifted for energies, which are extrapolated from a Gaussian smearing of 0.2 eV. Each energy had a search for lower electronic states. rev-vdW-DF2's also tested for a magnet, and the other methods have spin only where it found one. Wavenumbers are with the slab held still, so by the reduced mass the stretch of a bond to one of its atoms is too low, by up to about half where that atom is much the lighter. Reactants and products are each at their lowest found, and apart, from runs that aren't among those timed here. For a metal complex that any cycle doses, a whole silane, H2, O2, O3 and N2O, that is only among the forms in which it lands from the gas. Atoms count as bonded within 1.22 times the sum of their covalent radii plus 0.1 Å, and hollows of different stacking aren't told apart.", "search": "The learned potential PET-MAD began 18 scans and 40 guesses with the bonds half made, and refined the lowest, which it also tried at 24 other places. Another learned potential climbed from 32 copies of the lowest tops. DFT tried 2 of the lowest paths, and a lower one may exist. Moves between sites and conformers are taken to be faster than the step. One calculator jumped between all these structures, which is the likely cause of any warning on its trajectory's energy.", "known_errors": ["Against 15 barriers of small molecules on Ru, Rh, Ir and NiAl, derived from measurements (three are those of functionals that match molecular beams, one of them RPBE), the mean absolute error was 0.41 eV (46% of the mean size) in rev-vdW-DF2, 0.50 (55%) in r²SCAN+rVV10, 0.35 (39%) in optB88-vdW and 0.16 (18%) in RPBE. On average rev-vdW-DF2 put the 7 from the gas 0.56 eV (77%) too low, the 5 splittings on the surface 0.29 eV (31%) too low and the 3 recombinations 0.28 eV (22%) too high. In rev-vdW-DF2, 29 differences between them of over 0.2 eV (0.87 on average) were 58% off, and 86% had the right sign. So rev-vdW-DF2 missed our pass mark (0.2 eV and 25%, with differences under 50% off and 85% right in sign). RPBE met it. Trends between faces are barely tested. No measured case had a halogen, a precursor or a large ligand, or was on Mo or a silicide.", "In all 26 whole reactions that were checked against tabulated enthalpies (of metal halides, carbonyls and RuO₄), all four methods put the way from the gaseous precursor to the film too far uphill, by a mean 1.6 to 1.9 eV a molecule (47% to 57% of the mean size). Their spread doesn't show this error, and how it's shared among the steps is unknown.", "A random 162 steps were searched again on PET-MAD alone, about three times as hard and from another seed. In rev-vdW-DF2 its top was over 0.1 eV lower (about 14% of a typical barrier) in 24, and that much higher in 11. Only 10 of the lower ones were converged saddles that lead to the products, and those were at most 0.5 eV lower.", "As a test of the program alone, VASP made r²SCAN+rVV10 single points on the same structures for 1099 steps of smaller fragments without spin. Its barriers differed from our DFT code's by a mean 0.004 eV (0.6% of their mean size), and by at most 0.03."], "outcome": "On the lowest proposed path DFT couldn't converge this step's saddle, so the barrier is only an estimate, which may be too high or too low. The top is no stationary point: DFT relaxed it with its reacting coordinates held where PET-MAD's path was highest, and with springs on any other bond within the adsorbate that was about to part. Its distances from the slab were held too, as a first relaxation slid away from that point or was otherwise unsound. ", "in_rev-vdW-DF2": {"apart": {"NH3*": "N to 1 Mo"}, "along_the_path": {"top": {"eV_against_the_top_on_the_structures_mesh": 0.0, "parting_Mo1–N6_Å": 4.79, "bonded": "Mo to 4 Mo; I to 1 Mo (×4)"}}, "at_the_top": {"bonds_to_the_slab_Å": {"Mo1–Mo(s)": [2.76, 2.77, 2.94, 3.04], "I2–Mo(s)": [2.79], "I3–Mo(s)": [2.77], "I4–Mo(s)": [2.76], "I5–Mo(s)": [2.78]}, "own_bonds_Å": {"Mo1–I2": 2.81, "Mo1–I3": 2.81, "Mo1–I4": 2.87, "Mo1–I5": 2.84, "N6–H7": 1.02, "N6–H8": 1.02, "N6–H9": 1.02}, "bader_charge_e": -0.97, "bader_charges_e": {"Mo1": 0.57, "I2": -0.37, "I3": -0.38, "I4": -0.38, "I5": -0.4, "N6": -1.0, "H7": 0.34, "H8": 0.33, "H9": 0.33}, "work_function_eV": {"clean": 4.15, "with_it": 4.03}, "d_band_centre_of_the_bonded_atoms_when_clean_eV": -0.3, "moment_of_the_cell_μB": 0.84, "largest_move_of_a_slab_atom_Å": 0.18, "wavenumbers_cm-1": "36i 15i 5i 27 29 30 31 59 64 69 70 74 77 81 97 107 119 120 128 154 172 1011 1615 1618 3363 3479 3487", "structure_Å": "Mo1 0.00 0.00 1.75; I2 -1.96 1.88 2.47; I3 1.96 1.92 2.37; I4 -1.98 -1.97 2.41; I5 1.88 -1.99 2.51; N6 0.90 0.01 6.46; H7 0.62 -0.90 6.83; H8 1.20 0.57 7.26; H9 1.73 -0.15 5.88; Mo(s) -1.52 -1.66 -0.29; Mo(s) 1.42 1.25 -0.27; Mo(s) -1.49 1.25 -0.21; Mo(s) 1.41 -1.66 -0.22"}}, "notes": ["Mo(NH3)I4* has no energy, as it relaxed to Mo(NH3)I* + 3 I*.", "MoI4* has no energy, as it relaxed to MoI2* + 2 I*."], "doubts": ["Some of these results are doubtful; see the notes after them."], "notes_on_the_results": {"doubts": ["NH3* had the program's warning on its electronic state: density in vacuum.", "The top has a moment in r²SCAN+rVV10 that differs from rev-vdW-DF2's by over 2 μB, so that energy may include the slab's own magnetism."]}, "run_times": ["a search for a fragment's poses with the learned potential PET-MAD (117 atoms): 1,659 s on 16 vCPUs (Intel Xeon).", "a search for a step's saddles with the learned potential PET-MAD (117 atoms): 2,758 s on 16 vCPUs (AMD EPYC).", "rev-vdW-DF2 search for a saddle and its ends in our DFT code, with the learned potential PET-MAD choosing the steps, 2 runs (117 atoms): 3,312 to 13,321 s each on 16 vCPUs (Intel Xeon).", "rev-vdW-DF2 relaxation of a slab in our DFT code (108 atoms): 56 s on 16 vCPUs (AMD EPYC).", "rev-vdW-DF2 single point on a slab in our DFT code, with a search for lower electronic states, 2 runs (108 atoms): 44 to 733 s each on 16 vCPUs (AMD EPYC, Intel Xeon).", "r²SCAN+rVV10 single point on a slab in our DFT code, with a search for lower electronic states (108 atoms): 206 s on 16 vCPUs (AMD EPYC).", "optB88-vdW single point on a slab in our DFT code, with a search for lower electronic states (108 atoms): 107 s on 16 vCPUs (Intel Xeon).", "RPBE single point on a slab in our DFT code, with a search for lower electronic states (108 atoms): 61 s on 16 vCPUs (AMD EPYC).", "searches for saddles and their ends with a learned potential, and not DFT (117 atoms): 47 s on one shared H100.", "rev-vdW-DF2 relaxation of a held top in our DFT code, with the learned potential PET-MAD choosing the steps (117 atoms): 498 s on 16 vCPUs (AMD EPYC).", "rev-vdW-DF2 single point on a slab in our DFT code, with a search for lower electronic states (117 atoms): 316 s on 32 vCPUs (AMD EPYC).", "r²SCAN+rVV10 single point on a slab in our DFT code, with a search for lower electronic states (117 atoms): 1,774 s on 32 vCPUs (Intel Xeon).", "optB88-vdW single point on a slab in our DFT code, with a search for lower electronic states (117 atoms): 313 s on 32 vCPUs (AMD EPYC).", "RPBE single point on a slab in our DFT code, with a search for lower electronic states (117 atoms): 270 s on 32 vCPUs (AMD EPYC).", "rev-vdW-DF2 force constants of an adsorbate by finite differences in our DFT code, 2 runs (117 atoms): 1,383 to 1,422 s each on 16 vCPUs (AMD EPYC)."]}